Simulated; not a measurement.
{"formula": "Y5Fe2Ag2", "space_group": "Cmce", "property": "orbital make-up of the electronic states", "method": {"name": "r²SCAN, with Löwdin's projections of the states", "program": "our DFT code", "known_error": "In our tests on 61 crystals, our DFT code and VASP agreed within 0.05 eV on a centre and 1 point on a share nine times in ten, but another choice of orbitals often changes a share by 10 to 60% of itself, and typically moves a centre by 0.1 eV, or by 0.3 for an early metal's d and 0.7 for a metal's p."}, "notes": ["Our DFT code projects the states on free atoms' orbitals, made orthogonal by Löwdin's method, and our own script averages over energy, so counts and shares are approximate.", "A shell's centre is the mean energy of the middle 80% of its filled states, over all its element's atoms, and its marks are the means around their 10% and 90% points. Its count includes its share of the bonds, so a formally empty shell has one too.", "Energies are from the Fermi level, and states are counted down to −12 eV, or −17 for Y 4d. A shell may have gaps between its marks, so its centre is a mean and needn't be a level. Weight in a distant band can pull a mark far out, and the centre too.", "Densities of states are of both spins, and are converged to about 5%, except beside narrow peaks and in dips. Those at the Fermi level are averaged over about 0.1 eV, so beside a steep edge they take in its tail.", "The rest of the states lies in shells that aren't named, such as most elements' outer s, or in no orbital, as between the atoms. Most metals' empty p shells aren't projected on, so their neighbours' counts and shares take in part of that weight.", "The d shell of Y is wide enough to take in part of the neighbours' states, so its weight in the filled states and at the Fermi level can be too high.", "The remaining notes are on the crystal's structure and ground state.", "r²SCAN puts the magnetic metals Cr, Fe and Co too low in energy beside many of their compounds, so one that has been made can seem unstable, most of all where that element is among its competing phases.", "r²SCAN can give a metal moments that are too large, or that the real one lacks, and can choose the wrong order."], "structure": {"cell": {"a": 16.328, "b": 7.25, "c": 7.404}, "sites": [["Y", "4a", 0, 0, 0], ["Y", "16g", 0.1325, 0.1828, 0.317], ["Fe", "8f", 0, 0.1044, 0.6097], ["Ag", "8d", 0.2194, 0, 0]], "relaxed_in": "r²SCAN", "starting_structure": "a calculated one from the Alexandria database"}, "values": {"filled_shells": {"Y 4d": {"electrons_per_atom": 2.1, "centre_eV": -1.49, "lower_mark_eV": -3.9, "upper_mark_eV": -0.2}, "Fe 3d": {"electrons_per_atom": 6.8, "centre_eV": -2.25, "lower_mark_eV": -3.5, "upper_mark_eV": -0.7}, "Ag 4d": {"electrons_per_atom": 9.7, "centre_eV": -5.21, "lower_mark_eV": -5.4, "upper_mark_eV": -5.0}}, "states_at_the_fermi_level_per_eV_per_atom": 0.97, "mean_states_per_eV_per_atom_in_ranges_from_the_fermi_level": {"−1.5 to 0 eV": 0.9, "−0.3 to 0 eV": 0.95, "0 to 0.3 eV": 0.72, "0 to 1.5 eV": 1.0}, "shares_at_the_fermi_level_percent": {"Y 4d": 59, "Fe 3d": 19, "Ag 4d": 1, "the rest": 21}, "states_at_the_fermi_level_per_eV_per_atom_of_its_element": {"Y 4d": 1.02, "Fe 3d": 0.83, "Ag 4d": 0.042}}, "ground_state": {"method": "r²SCAN", "program": "our DFT code", "energy_above_hull_meV_per_atom": 109, "magnetic_order": "antiferromagnetic"}, "notes_on_the_results": {"notes": ["Within 1.5 eV of the Fermi level the density of states, per eV and atom and averaged over about 0.1 eV, is highest (1.31) at +1.15 eV. Within 1.5 eV of the Fermi level it is lowest (0.56) at +0.25 eV."]}, "run_times": {"this_property": ["Our DFT code, r²SCAN single point with density of states (36 atoms, 75 k-points, 324-point k-mesh for the density of states, spin-polarised): 5.0 min on 16 vCPUs (Intel Xeon)."]}}